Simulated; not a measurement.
{"fragment": "AlBrI3", "formula": "AlBrI3", "face": "Al₃Ta(110)", "about": "Part of a network of reactions for the thermal atomic layer deposition of Al3Ta on itself. The slab was cut from the crystal at rev-vdW-DF2's lattice (a = 3.846, c = 8.550 Å), and is 8.1 Å thick, with its lowest 57% of atoms held and Al outermost. In rev-vdW-DF2 it had the lowest surface energy of 23 endings of 9 low-index faces that aren't polar, each in its smallest cell, at chemical potentials midway between those of the film's equilibria with its two neighbouring solids. In rev-vdW-DF2's tests of this slab with Cl, CO and an adatom, a finer k-mesh than the energies' moved an energy of adsorption by up to 0.01 eV (0.7%), a wider cell (where the site was the same) by 0.01 eV (0.6%), and more held layers by 0.04 eV (2.3%), where the percentages are of those energies' mean size.", "method": "Plane-wave PAW DFT. rev-vdW-DF2 made the structures and vibrations, from starts that learned potentials proposed, and r²SCAN+rVV10, optB88-vdW and RPBE are single points on those structures. optB88-vdW is close kin to rev-vdW-DF2, so their agreement shows little, and RPBE has no dispersion, so it binds large fragments too weakly. A star marks what is adsorbed. Each fragment is alone in its cell on a clean face, where a film that grows is crowded and rough. Energies are electronic, with no zero-point energy unless they say so. The slab is Al66Ta18, with its lowest 48 atoms held, in a cell of 1.40 nm² by 27.5 Å, with a dipole correction. Its k-mesh is 2×2 shifted for structures and 3×3 for energies, which are extrapolated from a Gaussian smearing of 0.2 eV. Each energy had a search for lower electronic states. rev-vdW-DF2's also tested for a magnet, and the other methods have spin only where it found one. Free molecules and solids were relaxed in rev-vdW-DF2 too, in cells and meshes of their own, and each method has one cutoff for them and the slab. Atoms count as bonded within 1.22 times the sum of their covalent radii plus 0.1 Å, and hollows of different stacking aren't told apart. Wavenumbers are with the slab held still, so by the reduced mass the stretch of a bond to one of its atoms is too low, by up to about half where that atom is much the lighter.", "search": "The learned potential PET-MAD relaxed 112 starts, which were made by docking it at random sites. It then tried 96 changes to the lowest. Another learned potential relaxed 144 more starts. DFT relaxed 7 of the proposed structures.", "known_errors": ["Against 9 binding energies of H, O and small molecules on Ru, Rh and Ir, derived from measurements, the mean absolute error was 0.33 eV (29% of the mean size) in rev-vdW-DF2, 0.49 (43%) in r²SCAN+rVV10, 0.33 (29%) in optB88-vdW and 0.29 (25%) in RPBE. In rev-vdW-DF2, all of them were too strong. RPBE's error is mostly that of NH₃ and two alkanes, which it binds too weakly or not at all. In rev-vdW-DF2, 7 differences between them of over 0.2 eV (0.61 on average) were 25% off, and 100% had the right sign. So rev-vdW-DF2 missed our pass mark (0.2 eV and 25%, with differences under 50% off and 85% right in sign). Trends between faces are barely tested. No measured case had a halogen, a precursor or a large ligand, or was on Mo or a compound.", "In all 26 whole reactions that were checked against tabulated enthalpies (of metal halides, carbonyls and RuO₄), all four methods put the way from the gaseous precursor to the film too far uphill, by a mean 1.6 to 1.9 eV a molecule (47% to 57% of the mean size). Their spread doesn't show this error, and how it's shared among the steps is unknown.", "A random 75 early fragments were searched again, about three times as hard and from another seed. In rev-vdW-DF2 that found a state over 0.1 eV lower (3% of a mean formation energy) in 6 of them, by at most 0.8 eV. The larger ones among them had had about 50 to 65 starts on PET-MAD, where later ones have 112."], "first_starts_that_became_something_else_on_PET-MAD": {"AlBrI2* + I*": 36, "AlBrI* + 2 I*": 27, "AlI2* + Br* + I*": 14, "AlI3* + Br*": 7}, "formation_energy_eV": {"reaction": "Al(solid) + HBr(g) + 3 HI(g) → AlBrI3* + 2 H2(g)", "rev-vdW-DF2": -6.49, "r²SCAN+rVV10": -6.63, "optB88-vdW": -6.74, "RPBE": -4.85, "range": "1.89 eV, 31% of their mean size (0.25 eV without RPBE)", "signs": "agree"}, "in_rev-vdW-DF2": {"bonded": "Al to 4 Al and 1 Ta; Br to 2 Al; I to 2 Al", "bonds_to_the_slab_Å": {"Al1–Ta(s)": [2.72], "Al1–Al(s)": [2.99, 2.99, 3.02, 3.02], "Br2–Al(s)": [2.61, 2.62], "I5–Al(s)": [2.87, 2.88]}, "own_bonds_Å": {"Al1–I3": 2.63, "Al1–I4": 2.63, "Al1–I5": 3.17}, "bader_charge_e": -1.67, "bader_charges_e": {"Al1": 1.15, "Br2": -0.8, "I3": -0.68, "I4": -0.68, "I5": -0.68}, "work_function_eV": {"clean": 4.01, "with_it": 4.78}, "d_band_centre_of_the_bonded_atoms_when_clean_eV": 0.47, "largest_move_of_a_slab_atom_Å": 0.13, "wavenumbers_cm-1": "22 24 30 47 51 64 64 79 83 94 102 129 169 287 292", "poses_and_their_eV_above_it_on_the_structures_mesh": [["Al to 4 Al and 1 Ta; Br to 2 Al; I to 2 Al", 0.0], ["I to 1 Al (×3)", 0.43], ["Br to 1 Al; I to 1 Al (×2)", 0.47]], "structure_Å": "Al1 0.00 0.00 1.56; Br2 0.00 -3.13 2.11; I3 -2.20 -0.20 2.98; I4 2.21 -0.19 2.98; I5 0.00 3.05 2.43; Ta(s) 0.00 -0.03 -1.16; Al(s) 1.41 -2.24 0.10; Al(s) -1.40 2.19 0.07; Al(s) -1.41 -2.24 0.10; Al(s) 1.41 2.18 0.07"}, "doubts": ["Some of these results are doubtful; see the notes after them."], "notes_on_the_results": {"doubts": ["It is 0.43 eV higher in rev-vdW-DF2 in the lowest pose found with no bond past the usual limit.", "In DFT 1 of its 7 starts didn't stay whole, and the lowest of those became AlBrI2* + I*, so this minimum may be a high and short-lived one, whose energy is no guide to how strongly the face binds it."]}, "run_times": ["a search for a fragment's poses with the learned potential PET-MAD (89 atoms): 549 s on 16 vCPUs (Intel Xeon).", "relaxations with a learned potential, and not DFT (89 atoms): 15 s on one shared H100.", "rev-vdW-DF2 relaxation of a slab, 8 runs (84 to 89 atoms): 35 to 188 s each on 16 vCPUs (AMD EPYC, Intel Xeon).", "rev-vdW-DF2 single point on a slab, with a search for lower electronic states, 3 runs (84 to 89 atoms): 17 to 273 s each on 16 vCPUs (AMD EPYC).", "r²SCAN+rVV10 single point on a slab, with a search for lower electronic states, 2 runs (84 to 89 atoms): 101 to 259 s each on 16 vCPUs (AMD EPYC, Intel Xeon).", "optB88-vdW single point on a slab, with a search for lower electronic states, 2 runs (84 to 89 atoms): 38 to 169 s each on 16 vCPUs (AMD EPYC, Intel Xeon).", "RPBE single point on a slab, with a search for lower electronic states, 2 runs (84 to 89 atoms): 43 to 64 s each on 16 vCPUs (AMD EPYC, Intel Xeon).", "rev-vdW-DF2 force constants of an adsorbate by finite differences in the DFT code (89 atoms): 601 s on 16 vCPUs (Intel Xeon)."]}